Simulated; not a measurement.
{"formula": "K3Np2TiS6", "space_group": "C2/m", "property": "magnetic ground state among collinear orders", "method": {"name": "r²SCAN", "program": "dft", "known_error": "On compounds of Ce, Yb and the actinides in our tests, it told rightly whether a magnet has a net moment or is an antiferromagnet in 29 of 41, and gave moments to 30 of 43 that have no magnetic order."}, "notes": ["The moments are spins alone, and a site's is that within a sphere whose radius is about 0.4 of its atom's shortest bond.", "A label such as S1 counts that element's sites, in the structure's order.", "The values with spin–orbit coupling rest on a further run, with no atom moved and the spins started along c. All the others leave it out. A small change in an actinide's spin doesn't show that the coupling matters little.", "A partly filled 5f shell has several states in r²SCAN, and a calculation can end in one that is up to 0.1 eV per atom above the lowest, with another gap and another ranking of the magnetic orders.", "The moments on neptunium are the spins alone, without the orbital moment, which opposes the spin and is usually as large or larger. The real moments on neptunium, and their order, may be quite different, or they may vanish.", "r²SCAN puts the filled 5f levels of neptunium too high and the empty ones too low, so the real gap may be much wider than r²SCAN's.", "With spin–orbit coupling a gap in r²SCAN is usually too narrow, so it needn't be nearer the real one than the gap without."], "caution": "Some of these results are doubtful; see the notes after them.", "values": {"magnetic_order": "ferromagnetic", "kind_of_order_is_decided_in_this_method": false, "net_moment_μB_per_formula_unit": 9.0, "magnetisation_T": 0.34, "site_moments_μB": {"Np": 3.61, "Ti": 0.93, "S1": -0.03, "S2": -0.04}, "with_spin_orbit": {"sizes_of_spin_moments_μB": {"Np": 3.45, "Ti": 0.96}, "net_spin_moment_μB_per_formula_unit": 8.74}, "without_it_on_the_same_k_points": {"sizes_of_spin_moments_μB": {"Np": 3.61, "Ti": 0.92}, "net_spin_moment_μB_per_formula_unit": 9.0}, "list_of_orders_from_another_structure_or_filling": [{"order": "spins opposed in half of the Np–Np pairs at 3.99 Å, 1/3 of the Np–Ti pairs at 4.00 Å and half of the Np–Np pairs at 7.64 Å", "energy_meV_per_magnetic_atom": -60}, {"order": "spins opposed in half of the Np–Np pairs at 3.99 Å, 2/3 of the Np–Ti pairs at 4.00 Å and half of the Np–Np pairs at 7.64 Å", "energy_meV_per_magnetic_atom": -52}, {"order": "spins opposed in none of the Np–Np pairs at 3.99 Å, half of the Np–Ti pairs at 4.00 Å and all of the Np–Np pairs at 7.64 Å", "energy_meV_per_magnetic_atom": -10.6}, {"order": "parallel spins (1.2 μB on Ti)", "energy_meV_per_magnetic_atom": 0}, {"order": "spins opposed in all of the Np–Np pairs at 3.99 Å, 2/3 of the Np–Ti pairs at 4.00 Å and all of the Np–Np pairs at 7.64 Å", "energy_meV_per_magnetic_atom": 36}, {"order": "Np opposed to Ti (spins opposed in none of the Np–Np pairs at 3.99 Å, all of the Np–Ti pairs at 4.00 Å and none of the Np–Np pairs at 7.64 Å) (0.7 μB on Ti)", "energy_meV_per_magnetic_atom": 62}]}, "structure": {"cell": {"a": 6.946, "b": 12.045, "c": 7.689, "beta": 107.85}, "sites": [["K", "2a", 0, 0, 0], ["K", "4g", 0, 0.3307, 0], ["Np", "4h", 0, 0.1651, 0.5], ["Ti", "2d", 0, 0.5, 0.5], ["S", "4i", 0.2552, 0, 0.7018], ["S", "8j", 0.2201, 0.3457, 0.699]], "relaxed_in": "r²SCAN", "starting_structure": "a calculated one from the Alexandria database"}, "ground_state": {"method": "r²SCAN", "program": "dft", "energy_above_hull_meV_per_atom": 39}, "notes_on_the_results": {"notes": ["By their coarse meshes of k-points, the list's energies can be several meV off.", "The magnetic order is undecided, since an order that lay near or below parallel spins in rougher runs has no final run on this structure. The values are for the lowest that has one.", "This is the lowest state found from 12 collinear starts. The list's distances and energies, per Np or Ti atom, are from rougher runs with fewer k-points, on the structure to which parallel spins first relaxed. With the two compared states relaxed and with the full k-points, the best other state lies 14.2 meV per Np or Ti atom higher. The list leaves out further states, from 0.0 up.", "Parallel spins gain 102 meV per Np or Ti atom by a distortion that changes the crystal's symmetry, to which an opposed order led. Much of that gain may come from another filling of the f orbitals, and not from the atoms' moves.", "A distortion to a lower symmetry strains the crystal by up to 0.5% and shifts atoms by up to 0.04 Å, which is averaged out in the structure that is given. Before that averaging, Ti has 6 S (2 at 2.54 and 4 at 2.63 Å); Np has 6 S (2 at 2.79, 2 at 2.80 and 2 at 2.85 Å).", "Another order, which lay 10.6 meV per Np or Ti atom below parallel spins in the rougher runs, has no final run on this state's structure. So their lead may be smaller.", "The list is from before parallel spins gained 102 meV per Np or Ti atom, so its differences hold much of that gain, and aren't couplings of the spins."]}}